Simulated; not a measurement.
{"formula": "Co3CdN", "space_group": "Pm-3m", "property": "optical response and colour of a metal", "method": {"name": "r²SCAN", "program": "dft", "known_error": "In our tests on 21 metals, its reflectance near 633 nm missed the measured one by 4 percentage points in the median, but by 19 to 28 in copper, TiN and AuAl₂, and in an earlier test by 38 in VN."}, "notes": ["The spectrum is that of independent particles, without local fields or spin–orbit coupling. The free electrons' damping isn't calculated, but taken as 0.1 eV. The transitions between bands are smeared by 0.1 eV, and their lifetimes, which would smooth peaks and dips, are left out.", "A reflectance is a flat surface's at normal incidence, and the colour is that of its mirror reflection in daylight. They and ε are means over polarisations. The film is free-standing and has that mean ε, and the sunlight is AM1.5G. The sphere is far smaller than the wavelength, and a value for a range is a mean over photon energy. The dip is the lowest clear local minimum from 390 to 750 nm, and its place is only rough.", "These are the figures of the magnetic order that is given, and can change much with that order. The plasma energy and colour can be far off if the moments are false.", "The lowest plasmon is taken as the first energy at which ε₁ rises through zero with an ε₂ under 2, or under 5 if that zero is sharp. The strongest peak of energy loss can lie far higher. Over 8 eV ε₁ often grazes zero, so the plasmon can be many eV wide, and another zero could have counted. Its energy hasn't been tested against measurement.", "The remaining notes are on the crystal's structure and ground state.", "r²SCAN can give a metal moments that are too large, or that the real one lacks, and can choose the wrong order.", "r²SCAN puts the magnetic metals Cr, Fe and Co too low in energy beside many of their compounds, so this crystal's energy above the hull may be too high."], "values": {"unscreened_plasma_energy_of_free_electrons_eV": 3.39, "lowest_plasmon_eV": 11.48, "interband_onset_eV": null, "reflectance_percent": {"450 nm": 35, "550 nm": 44, "633 nm": 54, "650 nm": 54}, "permittivity_at_633_nm": {"ε1": -0.75, "ε2": 19}, "dip_in_reflectance": {"wavelength_nm": 470, "reflectance_percent": 33}, "interband_ε2": {"0.5 eV": 9.8, "0.75 eV": 17, "1 eV": 21, "1.25 eV": 28, "1.5 eV": 26, "2 eV": 18, "3 eV": 15, "5 eV": 14}, "plasmonic_quality_−ε1/ε2_at_633_nm": 0.04, "colour_CIELAB": {"L*": 73, "a*": 6, "b*": 12, "C*": 13}, "sunlight_absorbed_by_an_opaque_piece_percent": 51, "daylight_through_a_10_nm_film_percent": 34, "absorption_of_a_small_sphere_in_water_um2_per_um3": {"400 to 700 nm": 16, "700 to 1350 nm": 4.8}, "mean_interband_ε2_from_800_to_2500_nm": 21}, "structure": {"cell": {"a": 3.822}, "sites": [["Co", "3c", 0, 0.5, 0.5], ["Cd", "1a", 0, 0, 0], ["N", "1b", 0.5, 0.5, 0.5]], "relaxed_in": "r²SCAN", "starting_structure": "a measured one from the Crystallography Open Database"}, "ground_state": {"method": "r²SCAN", "program": "dft", "energy_above_hull_meV_per_atom": 77, "magnetic_order": "ferromagnetic"}, "notes_on_the_results": {"notes": ["The mean ε₁ first rises through zero at 0.59 eV, but with an ε₂ of 18 that is too damped to count as a plasmon. The lowest zero that is sharp, or has little loss, is the plasmon at 11.48 eV.", "Up to 8 eV, the mean ε₂ of the transitions between bands has local peaks of 27 at 1.3 eV, 15 at 3.0 eV and 14 at 5.0 eV. It is already over 1 at 0.3 eV, the lowest energy that is looked at, so no onset is given. A clear window, in which it stays under 1 just above the plasmon, is looked for only where the plasmon lies under 5 eV.", "Between 0.5 and 5 eV, a small sphere of it in water absorbs with its most prominent peak at 2.47 eV, where its cross-section for each volume is 21 μm² per μm³ and ε is 1.9 + 9.5i. By 5 eV that cross-section has risen further, to 37. The sphere's plasmon needs ε₁ near −3.5 and a small ε₂."]}, "run_times": {"this_property": ["r²SCAN single point with independent-particle optics (5 atoms, 1,458 k-points, 35 empty bands, spin-polarised): 6.1 min on 4 vCPUs (AMD EPYC)."]}}